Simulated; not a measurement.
{"material": "amorphous HfTiO₄ on Si", "family": "amorphous insulators on silicon, germanium and other cubic channels", "design": {"channel": "Si", "host": "Ti", "guest": "Hf", "share": 0.5, "nitrogen": 0}, "what": "one periodic stack of amorphous HfTiO₄ and Si(001), with two interfaces", "formula": "Hf19Ti19O92Si88", "method": "A stack is periodic, with two abrupt interfaces on Si(001), and has no native oxide, interlayer, hydrogen or fixed charge. The insulator has just enough extra anions to take the electrons of the faces' cut bonds. The insulator was melted and quenched between the faces by the learned potential PET-MAD, with every mass set to 25 u, under restraints that keep the channel whole, its back bonds free of anions, the anions apart and the film unpolarised. Then r²SCAN relaxed it for up to about eight steps at one k-point, with the channel's inner planes held, and lined up the two sides by the potentials at their atoms. The insulator's edges are medians over 6 cells of the glass alone, which PET-MAD quenched and r²SCAN relaxed. They are from PBE0 with 1/ε∞ of exact exchange, in one snapshot of PET-MAD's zero-point and 300 K vibrations. The channel's edges are HSE06's at r²SCAN's lattice, with the valence edge raised as spin–orbit coupling raises r²SCAN's. The code is our DFT code, but for the channel's lattice and spin–orbit shift and the glass's ε∞, which are VASP's.", "check_against_measurements": {"summary": "This method failed its check, against internal photoemission from one group on 12 channels and photoemission from seven groups on silicon. Between channels, a change in the insulator's conduction edge over the channel's valence edge was 0.68 eV off (root mean square), where 0.5 was allowed and predicting no change gives 0.70. A change of insulator was 0.69 eV off for electrons, against 0.64, and 0.87 for holes, against 0.92. Without silica, both were about twice as far off as predicting no change. Against internal photoemission, the conduction edges of insulators other than silica lay 0.5 eV too low on silicon, on average, and 0.5 eV too high on germanium. Barriers for holes were 0.7 eV too high on average, and Al₂O₃'s and HfO₂'s on silicon 0.9 to 2.3 eV too high. Nine of the alloy channels weren't compared, SiGe among them. The channel's gap, which the barrier for electrons subtracts, is unchecked, as are the density, the permittivity and the bonds.", "properties": {}}, "caveats": ["The potential feels no long-range field, and it sets where the ions near the interface end up, and so the interface's dipole. Melting eight pairs again in r²SCAN moved their mean barriers by up to 0.7 eV, and the standard errors leave that out.", "A stack has a gap if r²SCAN gives it over 0.3 eV at its one k-point. The others are averaged in, and the mean is unsound if they are the majority.", "By our own rule, a cell is partly crystallised if its cations' strongest Bragg peak is over half a perfect crystal's. Glassy ones have 0.15 to 0.4 of it, and some lie between.", "The hybrid's gaps of these glasses can miss those of real films by about 2 eV either way. Silica's is 9.9 eV against a measured 8.9 (Afanas'ev and Stesmans, 2000)."], "against_photoemission": "This very pair wasn't compared. In the check's Al₂Hf₂O₇ on Si, the insulator's conduction edge over the channel's valence edge is 0.76 eV below one group's measured value, and the barrier for holes is 1.77 eV above one group's measured value. In the check's HfO₂ on Si, the insulator's conduction edge over the channel's valence edge is 0.65 eV below the median of 3 series of measurements (whose values span 0.1 eV), and the barrier for holes is 1.12 eV above the median of 6 series of measurements (whose values span 0.6 eV). In the check's Hf₀.₇Si₀.₃O₂ on Si, the insulator's conduction edge over the channel's valence edge is 0.37 eV below the median of 2 series of measurements (whose values span 0.5 eV), and the barrier for holes is 1.20 eV above the median of 2 series of measurements (whose values span 0.6 eV). In the check's Hf₀.₉Si₀.₁O₂ on Si, the insulator's conduction edge over the channel's valence edge is 0.25 eV below one group's measured value, and the barrier for holes is 0.63 eV above one group's measured value. In the check's TiO₂ on Si, the barrier for holes is 1.13 eV above one group's measured value. This design may miss by another amount.", "this_stack": {"electron_barrier_ev": null, "hole_barrier_ev": null, "r2scan_gap_at_one_k_point_ev": 0.292}, "mean_of_all_stacks": {"electron_barrier_ev": null, "hole_barrier_ev": null, "percent_with_a_gap": 40.0}, "partly_crystallised": false, "strongest_bragg_peak_of_the_cations": 0.221, "mean_atom_of_the_channel_faces": {"bonds_to_insulator_anions": 2.0, "bonds_to_insulator_cations": 0.0, "bonds_along_the_face": 0.0, "share_with_under_four_bonds": 0.0}, "largest_force_left_ev_angstrom": 0.095, "quench_ps": 13.8, "structure_from_learned_potential": {"lattice_angstrom": [[10.88, 0.0, 0.0], [0.0, 10.88, 0.0], [0.0, 0.0, 30.889]], "sites_fractional": [["Si", 0.9658, 0.9878, 0.4419], ["Si", 0.269, 0.2816, 0.4379], ["Si", 0.9834, 0.4752, 0.4435], ["Si", 0.2681, 0.7756, 0.4418], ["Si", 0.4799, 0.9819, 0.4441], ["Si", 0.7611, 0.2768, 0.4392], ["Si", 0.4721, 0.4884, 0.4414], ["Si", 0.7794, 0.7643, 0.4409], ["Si", 0.1254, 0.3815, 0.3947], ["Si", 0.3776, 0.1279, 0.3989], ["Si", 0.1211, 0.8837, 0.3999], ["Si", 0.3697, 0.6303, 0.3967], ["Si", 0.6192, 0.3844, 0.3971], ["Si", 0.8638, 0.1265, 0.3961], ["Si", 0.6253, 0.8724, 0.4], ["Si", 0.8844, 0.6242, 0.3976], ["Si", 0.9992, 0.2486, 0.3531], ["Si", 0.2498, 0.0037, 0.3541], ["Si", 0.005, 0.7525, 0.3535], ["Si", 0.2496, 0.5047, 0.3515], ["Si", 0.5016, 0.2507, 0.3532], ["Si", 0.7445, 0.9975, 0.3528], ["Si", 0.5019, 0.7503, 0.3535], ["Si", 0.7514, 0.5041, 0.3533], ["Si", 0.125, 0.125, 0.3082], ["Si", 0.375, 0.375, 0.3082], ["Si", 0.125, 0.625, 0.3082], ["Si", 0.375, 0.875, 0.3082], ["Si", 0.625, 0.125, 0.3082], ["Si", 0.875, 0.375, 0.3082], ["Si", 0.625, 0.625, 0.3082], ["Si", 0.875, 0.875, 0.3082], ["Si", 0.0, 0.0, 0.2642], ["Si", 0.25, 0.25, 0.2642], ["Si", 0.0, 0.5, 0.2642], ["Si", 0.25, 0.75, 0.2642], ["Si", 0.5, 0.0, 0.2642], ["Si", 0.75, 0.25, 0.2642], ["Si", 0.5, 0.5, 0.2642], ["Si", 0.75, 0.75, 0.2642], ["Si", 0.125, 0.375, 0.2201], ["Si", 0.375, 0.125, 0.2201], ["Si", 0.125, 0.875, 0.2201], ["Si", 0.375, 0.625, 0.2201], ["Si", 0.625, 0.375, 0.2201], ["Si", 0.875, 0.125, 0.2201], ["Si", 0.625, 0.875, 0.2201], ["Si", 0.875, 0.625, 0.2201], ["Si", 0.0, 0.25, 0.1761], ["Si", 0.25, 0.0, 0.1761], ["Si", 0.0, 0.75, 0.1761], ["Si", 0.25, 0.5, 0.1761], ["Si", 0.5, 0.25, 0.1761], ["Si", 0.75, 0.0, 0.1761], ["Si", 0.5, 0.75, 0.1761], ["Si", 0.75, 0.5, 0.1761], ["Si", 0.125, 0.125, 0.1321], ["Si", 0.375, 0.375, 0.1321], ["Si", 0.125, 0.625, 0.1321], ["Si", 0.375, 0.875, 0.1321], ["Si", 0.625, 0.125, 0.1321], ["Si", 0.875, 0.375, 0.1321], ["Si", 0.625, 0.625, 0.1321], ["Si", 0.875, 0.875, 0.1321], ["Si", 0.9911, 0.0038, 0.0883], ["Si", 0.2498, 0.2519, 0.0866], ["Si", 0.0014, 0.497, 0.0861], ["Si", 0.2547, 0.7485, 0.0885], ["Si", 0.4993, 0.9982, 0.087], ["Si", 0.7506, 0.2511, 0.0856], ["Si", 0.4958, 0.5022, 0.0879], ["Si", 0.7484, 0.7558, 0.0869], ["Si", 0.1318, 0.377, 0.039], ["Si", 0.3731, 0.1222, 0.0433], ["Si", 0.1211, 0.8749, 0.0501], ["Si", 0.376, 0.6253, 0.0411], ["Si", 0.6187, 0.3793, 0.0439], ["Si", 0.8717, 0.1228, 0.0385], ["Si", 0.6235, 0.8788, 0.0399], ["Si", 0.8721, 0.6266, 0.0445], ["Si", 0.0296, 0.2223, 0.9984], ["Si", 0.2257, 0.0082, 0.0038], ["Si", 0.0222, 0.7325, 0.0049], ["Si", 0.2351, 0.5282, 0.9924], ["Si", 0.5042, 0.2424, 0.9998], ["Si", 0.7111, 0.0319, 0.9927], ["Si", 0.5233, 0.7269, 0.9975], ["Si", 0.7292, 0.5211, 0.0014], ["O", 0.9245, 0.9192, 0.7031], ["O", 0.3425, 0.8917, 0.6886], ["O", 0.1975, 0.3219, 0.6595], ["O", 0.282, 0.5062, 0.9426], ["Hf", 0.5327, 0.6918, 0.8947], ["O", 0.1499, 0.3305, 0.5644], ["O", 0.0124, 0.159, 0.6023], ["O", 0.1843, 0.5998, 0.8141], ["O", 0.344, 0.4877, 0.8593], ["O", 0.3018, 0.1706, 0.8759], ["O", 0.629, 0.8006, 0.7818], ["O", 0.9026, 0.6068, 0.5756], ["Ti", 0.1313, 0.4852, 0.7726], ["O", 0.1766, 0.7243, 0.8965], ["Hf", 0.5809, 0.9899, 0.5504], ["O", 0.7579, 0.0587, 0.5484], ["Hf", 0.0011, 0.4661, 0.5576], ["Ti", 0.0938, 0.2142, 0.7861], ["O", 0.547, 0.1085, 0.6524], ["Hf", 0.353, 0.3394, 0.9015], ["O", 0.8148, 0.9948, 0.7729], ["Hf", 0.1105, 0.167, 0.8895], ["O", 0.3059, 0.4547, 0.7666], ["O", 0.4856, 0.3319, 0.691], ["Hf", 0.6529, 0.9761, 0.8828], ["O", 0.4391, 0.2932, 0.9562], ["O", 0.1752, 0.0793, 0.5544], ["O", 0.1336, 0.3332, 0.7337], ["O", 0.4384, 0.9345, 0.592], ["O", 0.9459, 0.2456, 0.8696], ["O", 0.619, 0.6314, 0.5778], ["O", 0.3517, 0.1141, 0.7071], ["O", 0.996, 0.0598, 0.4865], ["O", 0.9794, 0.4035, 0.6267], ["O", 0.0232, 0.4968, 0.4934], ["O", 0.8805, 0.7302, 0.751], ["O", 0.1027, 0.1117, 0.8292], ["Hf", 0.8944, 0.3882, 0.9133], ["Ti", 0.0497, 0.401, 0.6838], ["O", 0.0739, 0.9932, 0.904], ["O", 0.8829, 0.7344, 0.6586], ["Ti", 0.886, 0.2436, 0.6324], ["O", 0.7978, 0.4568, 0.9614], ["O", 0.0848, 0.0836, 0.7378], ["Hf", 0.1641, 0.5493, 0.8808], ["O", 0.63, 0.6243, 0.9831], ["O", 0.1222, 0.628, 0.9888], ["O", 0.4959, 0.281, 0.8552], ["O", 0.3725, 0.3812, 0.4545], ["Ti", 0.759, 0.8563, 0.7516], ["Ti", 0.5212, 0.7533, 0.5993], ["O", 0.7084, 0.245, 0.487], ["O", 0.1275, 0.7046, 0.6604], ["O", 0.5656, 0.1878, 0.5622], ["O", 0.9153, 0.2133, 0.7798], ["O", 0.4875, 0.2486, 0.765], ["Ti", 0.8189, 0.2325, 0.8309], ["Ti", 0.372, 0.5701, 0.8045], ["Hf", 0.4118, 0.1374, 0.8183], ["Hf", 0.3222, 0.2982, 0.7243], ["Hf", 0.4589, 0.8488, 0.7959], ["Ti", 0.4905, 0.5091, 0.6659], ["O", 0.993, 0.81, 0.961], ["O", 0.43, 0.7167, 0.8421], ["O", 0.3343, 0.5278, 0.6882], ["Hf", 0.0092, 0.7198, 0.6086], ["O", 0.137, 0.5933, 0.5733], ["O", 0.4865, 0.9827, 0.8544], ["O", 0.6671, 0.7983, 0.8783], ["Hf", 0.5643, 0.1022, 0.7196], ["O", 0.9073, 0.2968, 0.5408], ["O", 0.6762, 0.9388, 0.7032], ["O", 0.374, 0.7076, 0.759], ["O", 0.5201, 0.555, 0.4854], ["O", 0.7064, 0.2134, 0.7254], ["Hf", 0.7963, 0.9094, 0.6481], ["Ti", 0.6112, 0.6602, 0.5195], ["Ti", 0.1949, 0.2333, 0.6098], ["O", 0.5304, 0.491, 0.7965], ["O", 0.1502, 0.8219, 0.7303], ["Ti", 0.6066, 0.4065, 0.8466], ["O", 0.6177, 0.5188, 0.7039], ["O", 0.2722, 0.2097, 0.7823], ["O", 0.874, 0.8744, 0.4548], ["O", 0.3007, 0.9613, 0.785], ["O", 0.9439, 0.9033, 0.6045], ["O", 0.5194, 0.0217, 0.7748], ["Ti", 0.7422, 0.2183, 0.5444], ["O", 0.7375, 0.0977, 0.847], ["O", 0.5301, 0.0303, 0.4901], ["O", 0.9846, 0.2609, 0.9501], ["O", 0.9862, 0.5253, 0.8904], ["O", 0.8776, 0.3688, 0.4462], ["O", 0.7188, 0.3553, 0.7997], ["O", 0.1383, 0.1219, 0.9847], ["O", 0.6133, 0.1451, 0.9878], ["Ti", 0.5393, 0.2573, 0.6157], ["O", 0.474, 0.7657, 0.9495], ["Ti", 0.9895, 0.7595, 0.7089], ["O", 0.5819, 0.5204, 0.8886], ["Hf", 0.0661, 0.1935, 0.5219], ["O", 0.3726, 0.8789, 0.4532], ["O", 0.1895, 0.0456, 0.6391], ["Ti", 0.1267, 0.8556, 0.9277], ["O", 0.6585, 0.8737, 0.6069], ["O", 0.7348, 0.2766, 0.6075], ["O", 0.72, 0.9905, 0.9423], ["O", 0.3625, 0.1996, 0.6115], ["O", 0.7454, 0.3453, 0.8767], ["Hf", 0.3775, 0.0264, 0.6432], ["Hf", 0.6138, 0.3776, 0.7455], ["O", 0.5114, 0.4196, 0.6146], ["Ti", 0.0927, 0.9922, 0.5955], ["O", 0.7434, 0.69, 0.485], ["Hf", 0.8895, 0.1028, 0.7258], ["O", 0.8353, 0.0925, 0.6581], ["O", 0.2225, 0.719, 0.4879], ["O", 0.1482, 0.8323, 0.5766], ["O", 0.932, 0.2788, 0.6915], ["O", 0.1689, 0.3497, 0.8988], ["O", 0.0456, 0.5421, 0.7207], ["O", 0.3822, 0.6952, 0.5676], ["O", 0.4633, 0.6916, 0.652], ["O", 0.186, 0.2378, 0.4783], ["Hf", 0.2931, 0.7115, 0.6953], ["O", 0.2517, 0.9172, 0.9628], ["Ti", 0.2246, 0.9782, 0.7344], ["Ti", 0.2341, 0.7086, 0.5471], ["O", 0.5612, 0.8139, 0.5292], ["O", 0.0763, 0.3788, 0.8107]]}, "structure_after_r2scan": {"lattice_angstrom": [[10.88, 0.0, 0.0], [0.0, 10.88, 0.0], [0.0, 0.0, 30.889]], "sites_fractional": [["Si", 0.9666, 0.984, 0.441], ["Si", 0.2718, 0.2795, 0.4368], ["Si", 0.9854, 0.4724, 0.4425], ["Si", 0.2706, 0.7737, 0.4407], ["Si", 0.481, 0.9776, 0.4434], ["Si", 0.7642, 0.2749, 0.4384], ["Si", 0.4727, 0.4858, 0.4403], ["Si", 0.7816, 0.7619, 0.4395], ["Si", 0.1269, 0.3787, 0.3946], ["Si", 0.3795, 0.1252, 0.3991], ["Si", 0.1223, 0.8816, 0.3999], ["Si", 0.3705, 0.6283, 0.3963], ["Si", 0.6208, 0.3826, 0.3972], ["Si", 0.8656, 0.1244, 0.396], ["Si", 0.6258, 0.8698, 0.3999], ["Si", 0.8862, 0.6216, 0.3972], ["Si", 0.9991, 0.248, 0.3526], ["Si", 0.2502, 0.0028, 0.3539], ["Si", 0.0054, 0.7518, 0.3531], ["Si", 0.2493, 0.5036, 0.3511], ["Si", 0.5017, 0.2498, 0.3531], ["Si", 0.7446, 0.9966, 0.3526], ["Si", 0.5016, 0.7494, 0.3529], ["Si", 0.7516, 0.5029, 0.353], ["Si", 0.125, 0.125, 0.3082], ["Si", 0.375, 0.375, 0.3082], ["Si", 0.125, 0.625, 0.3082], ["Si", 0.375, 0.875, 0.3082], ["Si", 0.625, 0.125, 0.3082], ["Si", 0.875, 0.375, 0.3082], ["Si", 0.625, 0.625, 0.3082], ["Si", 0.875, 0.875, 0.3082], ["Si", 0.0, 0.0, 0.2642], ["Si", 0.25, 0.25, 0.2642], ["Si", 0.0, 0.5, 0.2642], ["Si", 0.25, 0.75, 0.2642], ["Si", 0.5, 0.0, 0.2642], ["Si", 0.75, 0.25, 0.2642], ["Si", 0.5, 0.5, 0.2642], ["Si", 0.75, 0.75, 0.2642], ["Si", 0.125, 0.375, 0.2201], ["Si", 0.375, 0.125, 0.2201], ["Si", 0.125, 0.875, 0.2201], ["Si", 0.375, 0.625, 0.2201], ["Si", 0.625, 0.375, 0.2201], ["Si", 0.875, 0.125, 0.2201], ["Si", 0.625, 0.875, 0.2201], ["Si", 0.875, 0.625, 0.2201], ["Si", 0.0, 0.25, 0.1761], ["Si", 0.25, 0.0, 0.1761], ["Si", 0.0, 0.75, 0.1761], ["Si", 0.25, 0.5, 0.1761], ["Si", 0.5, 0.25, 0.1761], ["Si", 0.75, 0.0, 0.1761], ["Si", 0.5, 0.75, 0.1761], ["Si", 0.75, 0.5, 0.1761], ["Si", 0.125, 0.125, 0.1321], ["Si", 0.375, 0.375, 0.1321], ["Si", 0.125, 0.625, 0.1321], ["Si", 0.375, 0.875, 0.1321], ["Si", 0.625, 0.125, 0.1321], ["Si", 0.875, 0.375, 0.1321], ["Si", 0.625, 0.625, 0.1321], ["Si", 0.875, 0.875, 0.1321], ["Si", 0.9924, 0.0022, 0.0888], ["Si", 0.2509, 0.2503, 0.087], ["Si", 0.0024, 0.4959, 0.0862], ["Si", 0.2564, 0.7469, 0.0888], ["Si", 0.5011, 0.9961, 0.0873], ["Si", 0.7518, 0.2496, 0.0859], ["Si", 0.4982, 0.5003, 0.0879], ["Si", 0.7504, 0.7532, 0.0871], ["Si", 0.1323, 0.3742, 0.0394], ["Si", 0.3743, 0.1196, 0.0441], ["Si", 0.1216, 0.872, 0.051], ["Si", 0.3786, 0.6237, 0.0411], ["Si", 0.6208, 0.3767, 0.0437], ["Si", 0.8731, 0.1203, 0.0388], ["Si", 0.6253, 0.875, 0.04], ["Si", 0.8732, 0.6243, 0.044], ["Si", 0.0323, 0.2178, 0.9996], ["Si", 0.2278, 0.0039, 0.0055], ["Si", 0.0249, 0.7304, 0.0056], ["Si", 0.2369, 0.525, 0.9941], ["Si", 0.5074, 0.237, 0.0013], ["Si", 0.7135, 0.0278, 0.9941], ["Si", 0.5267, 0.7229, 0.9973], ["Si", 0.7321, 0.5165, 0.001], ["O", 0.9333, 0.9093, 0.703], ["O", 0.3503, 0.8825, 0.6876], ["O", 0.2066, 0.3121, 0.659], ["O", 0.2836, 0.5021, 0.9439], ["Hf", 0.5444, 0.6832, 0.8959], ["O", 0.1566, 0.3244, 0.5641], ["O", 0.0207, 0.1516, 0.6018], ["O", 0.1954, 0.5869, 0.8156], ["O", 0.3566, 0.4806, 0.8611], ["O", 0.3129, 0.1603, 0.8748], ["O", 0.6348, 0.7909, 0.7799], ["O", 0.9121, 0.5992, 0.5765], ["Ti", 0.1412, 0.4744, 0.7735], ["O", 0.1876, 0.7201, 0.897], ["Hf", 0.587, 0.9844, 0.5487], ["O", 0.7633, 0.0526, 0.5473], ["Hf", 0.0092, 0.4606, 0.556], ["Ti", 0.1035, 0.2022, 0.7848], ["O", 0.5557, 0.0995, 0.6521], ["Hf", 0.3638, 0.3285, 0.9015], ["O", 0.822, 0.9846, 0.7726], ["Hf", 0.1204, 0.1585, 0.8888], ["O", 0.3147, 0.4427, 0.768], ["O", 0.4958, 0.3223, 0.6905], ["Hf", 0.6601, 0.9688, 0.884], ["O", 0.4437, 0.2873, 0.957], ["O", 0.1823, 0.0754, 0.5532], ["O", 0.1443, 0.3237, 0.7333], ["O", 0.4489, 0.9271, 0.592], ["O", 0.9561, 0.2378, 0.8696], ["O", 0.626, 0.6238, 0.5763], ["O", 0.3604, 0.1056, 0.7062], ["O", 0.9988, 0.055, 0.4861], ["O", 0.9886, 0.3951, 0.6271], ["O", 0.0277, 0.4945, 0.4928], ["O", 0.8881, 0.7205, 0.7503], ["O", 0.1134, 0.1025, 0.8285], ["Hf", 0.9016, 0.381, 0.9141], ["Ti", 0.0603, 0.3915, 0.6836], ["O", 0.0822, 0.9863, 0.9035], ["O", 0.8936, 0.7262, 0.658], ["Ti", 0.8951, 0.2362, 0.6318], ["O", 0.8018, 0.4524, 0.9608], ["O", 0.0933, 0.0732, 0.7367], ["Hf", 0.1768, 0.5438, 0.8843], ["O", 0.6322, 0.6191, 0.9816], ["O", 0.126, 0.6269, 0.9894], ["O", 0.5066, 0.2722, 0.8546], ["O", 0.3734, 0.3795, 0.4546], ["Ti", 0.7669, 0.8462, 0.7509], ["Ti", 0.5317, 0.7457, 0.5982], ["O", 0.7128, 0.2404, 0.4869], ["O", 0.1383, 0.6938, 0.6598], ["O", 0.5726, 0.1821, 0.5622], ["O", 0.9248, 0.2017, 0.7796], ["O", 0.4977, 0.2405, 0.7639], ["Ti", 0.8293, 0.2234, 0.8312], ["Ti", 0.38, 0.5606, 0.8058], ["Hf", 0.4225, 0.13, 0.818], ["Hf", 0.3321, 0.2903, 0.7238], ["Hf", 0.4664, 0.8389, 0.796], ["Ti", 0.5002, 0.5015, 0.6657], ["O", 0.9988, 0.8072, 0.961], ["O", 0.4433, 0.7066, 0.8423], ["O", 0.3448, 0.5171, 0.6894], ["Hf", 0.0215, 0.7119, 0.6079], ["O", 0.1467, 0.5856, 0.5728], ["O", 0.4957, 0.9735, 0.8534], ["O", 0.6758, 0.792, 0.8788], ["Hf", 0.5731, 0.0933, 0.7191], ["O", 0.9126, 0.2914, 0.5419], ["O", 0.6865, 0.9306, 0.7026], ["O", 0.3813, 0.6971, 0.7593], ["O", 0.5218, 0.5516, 0.4848], ["O", 0.7164, 0.2029, 0.7254], ["Hf", 0.8069, 0.9009, 0.6474], ["Ti", 0.6179, 0.6541, 0.5176], ["Ti", 0.2022, 0.2262, 0.6082], ["O", 0.5385, 0.4802, 0.796], ["O", 0.1583, 0.8112, 0.7294], ["Ti", 0.6175, 0.399, 0.8459], ["O", 0.6275, 0.51, 0.7034], ["O", 0.2826, 0.198, 0.7813], ["O", 0.8736, 0.8724, 0.455], ["O", 0.3079, 0.9485, 0.7834], ["O", 0.9544, 0.8956, 0.6044], ["O", 0.5254, 0.0123, 0.7738], ["Ti", 0.7476, 0.2129, 0.5436], ["O", 0.7476, 0.0882, 0.8477], ["O", 0.5321, 0.0259, 0.4899], ["O", 0.9891, 0.2559, 0.9508], ["O", 0.0005, 0.5155, 0.8931], ["O", 0.8799, 0.3663, 0.4483], ["O", 0.7293, 0.3456, 0.799], ["O", 0.14, 0.1163, 0.9859], ["O", 0.6159, 0.1407, 0.9877], ["Ti", 0.5482, 0.25, 0.6161], ["O", 0.4798, 0.7624, 0.9487], ["Ti", 0.9977, 0.7492, 0.7085], ["O", 0.5967, 0.5133, 0.8875], ["Hf", 0.071, 0.1876, 0.5202], ["O", 0.374, 0.8758, 0.4545], ["O", 0.1978, 0.0357, 0.6379], ["Ti", 0.1347, 0.8505, 0.9288], ["O", 0.6683, 0.8638, 0.6073], ["O", 0.7417, 0.2678, 0.6085], ["O", 0.7243, 0.9849, 0.9434], ["O", 0.3705, 0.1913, 0.6109], ["O", 0.7566, 0.3373, 0.8757], ["Hf", 0.3856, 0.0191, 0.6423], ["Hf", 0.6252, 0.3685, 0.7452], ["O", 0.5217, 0.4125, 0.6146], ["Ti", 0.102, 0.9846, 0.5936], ["O", 0.7494, 0.6836, 0.4837], ["Hf", 0.8972, 0.093, 0.7255], ["O", 0.8458, 0.0839, 0.6576], ["O", 0.2251, 0.714, 0.487], ["O", 0.157, 0.8252, 0.5751], ["O", 0.9433, 0.2685, 0.6911], ["O", 0.1813, 0.3384, 0.8993], ["O", 0.0563, 0.5319, 0.7209], ["O", 0.39, 0.692, 0.5668], ["O", 0.4708, 0.6812, 0.6514], ["O", 0.1896, 0.2355, 0.4778], ["Hf", 0.3032, 0.7011, 0.6951], ["O", 0.257, 0.9142, 0.9641], ["Ti", 0.2338, 0.968, 0.733], ["Ti", 0.2423, 0.7005, 0.5455], ["O", 0.5701, 0.8082, 0.529], ["O", 0.0864, 0.3647, 0.8103]]}, "definitions": "The barrier for holes is the channel's valence edge less the insulator's, and that for electrons is the insulator's conduction edge less the channel's. By our own rule, the glass's valence edge passes over one filled level for every 20 anions, which in oxides usually puts it 0.2 to 0.7 eV under the highest, and with nitrogen can put it further. Its conduction edge passes over up to as many empty levels that are spread over fewer than ten atoms.", "notes_on_the_results": {"why_null": "Most of this design's stacks have no gap, so charge can cross their interfaces and pin the line-up. The mean barriers are left null, as are those of each stack with no gap."}, "run_times": ["r²SCAN and HSE06 on the channel's crystal in our DFT code (8 atoms): 26 s on 16 vCPUs (Intel Xeon).", "melt, quench and vibrations of the glass with PET-MAD, 6 runs (102 atoms): 2,140 to 2,190 s each on 4 vCPUs (AMD EPYC).", "r²SCAN relaxation of the glass in our DFT code, 6 runs (102 atoms): 198 to 529 s each on 16 vCPUs (AMD EPYC, Intel Xeon).", "levels of the glass in our DFT code, once with HSE06 and twice with dielectric-dependent PBE0, 6 runs (102 atoms): 435 to 1,007 s each on 16 vCPUs (AMD EPYC, Intel Xeon).", "melt and quench of the insulator on the channel with PET-MAD, 10 runs (218 atoms): 1,124 to 1,608 s each on 16 vCPUs (AMD EPYC).", "r²SCAN relaxation of the stack in our DFT code, 10 runs (218 atoms): 143 to 452 s each on 16 vCPUs (AMD EPYC)."]}